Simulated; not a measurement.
{"formula": "Cu2AgZn2", "space_group": "C2/m", "property": "relaxed structure and formation energy", "method": {"name": "r²SCAN", "program": "dft", "known_error": "On alloys and other crystals with few anions or none in our tests, it missed measured formation enthalpies by 0.05 eV per atom and volumes by 1.5% on average. Its competing phases and elements may have used any of our builds. Put on one zero, their energies agreed within 0.13 meV per atom in nine of ten, but about one magnetic run in fifty ended in another state."}, "notes": ["A learned potential took the relaxation's first steps, and DFT finished it. No distortion of lower symmetry was looked for, except any that an order of spins or orbitals brings, so the crystal may be unstable against one.", "The hull is built from a list of measured and predicted phases of these elements, in the same method. Most of those were relaxed by a learned potential and then loosely by DFT, which in a few left the potential's cell as it was.", "In our tests the cohesive energies of 22 transition metals missed by 0.4 eV per atom on average, and a compound carries its elements' errors in proportion.", "The states at the Fermi level are averaged over about 0.1 eV.", "The formation energy is relative to fcc Cu, fcc Ag and hcp Zn.", "Our list of phases has no other structure of this formula, so none was compared."], "values": {"formation_energy_eV_per_atom": -0.027, "energy_above_hull_meV_per_atom": 61, "cohesive_energy_eV_per_atom": 2.75, "band_gap_eV": 0.0, "states_at_fermi_level_per_eV_per_atom": 0.24, "unenhanced_sommerfeld_coefficient_mJ_per_K2_per_mol_of_atoms": 0.57, "density_g_per_cm3": 8.99, "volume_Å3_per_atom": 13.51, "magnetic_order": "none", "dimensions_of_bonding": 3, "is_polar": false, "nearest_neighbours_Å": {"Zn–Zn": 2.58, "Cu–Zn": 2.6, "Ag–Zn": 2.64}, "neighbours": {"Cu": "6 Zn at 2.60 to 2.81 Å, 3 Cu (1 at 2.61 and 2 at 2.66 Å) and 3 Ag (2 at 2.71 and 1 at 2.73 Å) [cuboctahedron]", "Ag": "6 Zn (4 at 2.64 and 2 at 2.72 Å) and 6 Cu (4 at 2.71 and 2 at 2.73 Å) [cuboctahedron]", "Zn": "3 Zn (1 at 2.58 and 2 at 2.83 Å), 6 Cu at 2.60 to 2.81 Å and 3 Ag (2 at 2.64 and 1 at 2.72 Å) [cuboctahedron]"}, "shortest_distances_of_other_pairs_Å": {"Ag–Ag": 3.71}, "lowest_mixture_of_other_formulas": [{"formula": "Cu5Zn8", "space_group": "I-43m", "share_of_atoms": 0.547, "formation_energy_eV_per_atom": -0.126, "structure_is_from": "the Materials Project"}, {"formula": "Cu3Zn", "space_group": "Pm-3m", "share_of_atoms": 0.253, "formation_energy_eV_per_atom": -0.076, "structure_is_by_analogy": true}, {"formula": "Ag", "share_of_atoms": 0.2}], "energy_above_that_mixture_meV_per_atom": 61}, "structure": {"cell": {"a": 8.32, "b": 3.714, "c": 5.953, "beta": 132.74}, "sites": [["Cu", "4i", 0.1958, 0, 0.5987], ["Ag", "2a", 0, 0, 0], ["Zn", "4i", 0.4124, 0, 0.2202]], "relaxed_in": "r²SCAN", "before_relaxation": {"source": "a calculated one from the Alexandria database", "space_group": "C2/m", "cell": {"a": 8.475, "b": 3.709, "c": 6.126, "beta": 132.6}, "sites": [["Cu", "4i", 0.1949, 0, 0.5945], ["Ag", "2a", 0, 0, 0], ["Zn", "4i", 0.4116, 0, 0.2217]]}}, "notes_on_the_results": {"notes": ["No lower state came from starting with parallel spins."]}, "run_times": {"relaxation_and_ground_state": ["The learned potential PET-MAD, first guess at the structure, which DFT may not use (5 atoms): 13 s on 4 vCPUs (AMD EPYC).", "r²SCAN single point, 5 runs (5 atoms): from 9 s (500 k-points, light settings) to 21 s (1,296 k-points) on 4 vCPUs (Intel Xeon), summing to 75 s.", "r²SCAN relaxation, 2 runs (5 atoms, 7 steps): 6 s (600 k-points) and 12 s (1,296 k-points) on 16 vCPUs (AMD EPYC).", "r²SCAN single point with band energies (5 atoms, 672 k-points, bands at 814 k-points): 12 s on 16 vCPUs (Intel Xeon).", "Together these used 14 vCPU-minutes."]}}